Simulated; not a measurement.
{"formula": "Ra3IrO6", "space_group": "C2/m", "property": "Mössbauer parameters", "of": {"nucleus": "193Ir"}, "method": {"name": "r²SCAN", "program": "dft", "known_error": "These runs use the DFT code's usual PAW data, as the ground state did."}, "notes": ["The hyperfine field rests on the calculated magnetic order, leaves out its orbital and dipolar parts, which can be as large, and isn't given as a value. It has hardly been tested at this nucleus, and may be several times off.", "Spin–orbit coupling is left out, which can move the gradients at and beside Ir. In our tests it moved some heavy elements' by next to nothing, and Bi's in Bi₂Se₃ by over half.", "The gradients are those of the magnetic state, whose order, uneven filling of the orbitals or slight distortion can give a site a gradient or an asymmetry that the structure's symmetry forbids.", "The gradient at Ir depends on how its open d shell is filled, which spin–orbit coupling, left out here, can change. In our tests on four salts of Fe with nearly degenerate d orbitals, the splittings were mostly 1.6 to 3 times too large.", "The remaining notes are on the crystal's structure and ground state.", "Nearly all the compounds of Ra from which the hull is built are copies of like elements' compounds, so a missing competing phase is likelier than usual.", "With spin–orbit coupling a gap in r²SCAN is usually too narrow, so it needn't be nearer the real one than the gap without.", "The magnetic orders were compared without spin–orbit coupling, which is strong on Ir, and can change which is lowest.", "r²SCAN can choose the wrong magnetic order, or give one to a crystal that really has none."], "caution": "The crystal's structure or ground state is in some doubt; see the notes after the results.", "values": {"sites": {"Ir": {"isomer_shift_mm_per_s": 0.91, "quadrupole_splitting_mm_per_s": -0.33, "Vzz_1e21_V_per_m2": -2.1, "asymmetry": 0.19, "Vzz_axis": "towards a neighbouring O", "contact_hyperfine_field_T": null}}}, "structure": {"cell": {"a": 10.723, "b": 6.188, "c": 6.48, "beta": 123.48}, "sites": [["Ra", "2a", 0, 0, 0], ["Ra", "4i", 0.2408, 0, 0.7281], ["Ir", "2d", 0, 0.5, 0.5], ["O", "4i", 0.2947, 0, 0.2165], ["O", "8j", 0.0492, 0.2787, 0.3439]], "relaxed_in": "r²SCAN", "starting_structure": "a guess, made by putting other elements into another crystal's structure, with its cell estimated from like compounds, by learned potentials and a fit to DFT's volumes"}, "ground_state": {"method": "r²SCAN", "program": "dft", "energy_above_hull_meV_per_atom": 0, "magnetic_order": "antiferromagnetic"}, "notes_on_the_results": {"notes": ["The parameters are for atoms at rest. Velocities are for the γ ray of 73 keV. The splitting has the sign of eQVzz, for the ground level's tabulated quadrupole moment Q of +751 mb (Stone, IAEA, INDC(NDS)-0833, 2021).", "At Ir the calculation gives a contact hyperfine field of size 90.0 T.", "By Löwdin's projections in the DFT code, Ir's d orbitals hold 6.51 electrons, and dxy + dx²−y² − (dxz + dyz)/2 − dz² is −0.01, with z along the axis of Vzz. These counts move charge from anions to cations, so they compare only between sites with like neighbours, and to about 0.03 electron. A positive imbalance makes Vzz more positive, but uneven p orbitals, which aren't counted, often outweigh it.", "The isomer shift is against Ir metal, from the density at the nucleus by a straight line that is fitted to the measured shifts of 7 sites. So few sites make the known error itself unsure, and five of them are complex ions, which we calculated in salts of our own choice.", "The remaining notes are on the crystal's structure and ground state.", "Without a U, the gap in r²SCAN of a compound with moments on an open d shell can be several times too narrow."]}, "run_times": {"this_property": ["r²SCAN single point with electric field gradients (20 atoms, 120 k-points, spin-polarised): 19 s on 16 vCPUs (Intel Xeon).", "r²SCAN single point (20 atoms, 120 k-points, spin-polarised): 57 s on 16 vCPUs (Intel Xeon).", "Together these used 20 vCPU-minutes."]}}